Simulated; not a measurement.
{"formula": "AgCuSn2Te4", "space_group": "Fmm2", "property": "Bader charges", "method": {"name": "r²SCAN+rVV10, with Bader's analysis of the density", "program": "our DFT code", "known_error": "In our tests on over 100 crystals, our DFT code's and VASP's mean charges of an element differed by 0.01 e in the median, and by about 0.3 e at most, in perchlorates, where our DFT code's match a calculation with all the electrons."}, "notes": ["Sites are numbered by element in the order of the structure's list, and are given only where an element's atoms differ by 0.05 e or more.", "A Bader charge is not an oxidation state: in a salt it's usually smaller, and in an alloy it also counts how the atoms share the space.", "Our own script averages the atoms' charges, and gives any maximum of the density on a bond between two like atoms of a non-metal or metalloid to those atoms.", "Electrons between the atoms, as in an electride, count as an atom's unless the density has a maximum there.", "The values leave out spin–orbit coupling.", "The remaining notes are on the crystal's structure and ground state.", "r²SCAN+rVV10 puts Cu's and Ag's filled d levels too high, so such a compound's gap is typically 0.6 to 1.1 eV too narrow, and can close."], "structure": {"cell": {"a": 8.866, "b": 10.718, "c": 10.409}, "sites": [["Ag", "4a", 0, 0, 0], ["Cu", "4a", 0, 0, 0.5017], ["Sn", "8b", 0.25, 0.25, 0.2394], ["Te", "8c", 0, 0.2328, 0.4162], ["Te", "8d", 0.2365, 0, 0.6409]], "relaxed_in": "r²SCAN+rVV10", "starting_structure": "a calculated one from the Alexandria database"}, "values": {"mean_charges_e": {"Ag": 0.18, "Cu": 0.24, "Sn": 0.68, "Te": -0.45}, "charges_of_unlike_sites_e": {"Te1": -0.49, "Te2": -0.4}, "mean_basin_volumes_Å3": {"Ag": 25.0, "Cu": 17.3, "Sn": 26.9, "Te": 37.8}}, "ground_state": {"method": "r²SCAN+rVV10", "program": "our DFT code", "energy_above_hull_meV_per_atom": 109, "magnetic_order": "none"}, "run_times": {"this_property": ["Our DFT code, r²SCAN+rVV10 single point with Bader charges (8 atoms, 384 k-points): 24 s on 16 vCPUs (AMD EPYC)."]}}